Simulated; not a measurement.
{"formula": "BaSn4Bi", "space_group": "Immm", "property": "Mössbauer parameters", "of": {"nucleus": "119Sn"}, "method": {"name": "r²SCAN", "program": "dft", "known_error": "In our tests its isomer shifts missed 27 measured ones by 0.12 mm/s on average, and its splittings were typically a quarter off, and too large for tin(II)."}, "notes": ["The parameters are for atoms at rest. Velocities are for the γ ray of 23.87 keV. The splitting has the sign of eQVzz, for the excited level's tabulated quadrupole moment Q of −132 mb (Stone, IAEA, INDC(NDS)-0833, 2021).", "The isomer shift is against CaSnO₃ or SnO₂, from the density at the nucleus by a straight line that is fitted to the measured shifts of 27 sites. How well it ranks similar crystals hasn't been tested.", "Spin–orbit coupling is left out, which can move the gradients at and beside Sn and Bi. In our tests it moved some heavy elements' by next to nothing, and Bi's in Bi₂Se₃ by over half.", "The remaining notes are on the crystal's structure and ground state.", "r²SCAN puts grey tin, the reference for Sn, about 0.1 eV per atom too far below white tin, the metal (against the real difference in Mehl et al., arXiv:2010.07168). So a metal's formation energy can be about 0.1 eV too high for each Sn atom, as our fit to measured intermetallics also finds, with a wide scatter. That changes its energy above the hull only where elemental Sn is a competing phase."], "values": {"sites": {"Sn": {"isomer_shift_mm_per_s": 2.44, "quadrupole_splitting_mm_per_s": 1.06, "Vzz_1e21_V_per_m2": -12.2, "asymmetry": 0.56, "Vzz_axis": "at 24° to its shortest bond (to Sn)"}}}, "structure": {"cell": {"a": 4.67, "b": 7.375, "c": 11.124}, "sites": [["Ba", "2a", 0, 0, 0], ["Sn", "8l", 0, 0.1984, 0.3294], ["Bi", "2d", 0.5, 0, 0.5]], "relaxed_in": "r²SCAN", "starting_structure": "a calculated one from the Alexandria database"}, "ground_state": {"method": "r²SCAN", "program": "dft", "energy_above_hull_meV_per_atom": 75, "magnetic_order": "none"}, "notes_on_the_results": {"notes": ["By Löwdin's projections, Sn's valence shell holds 1.52 s and 2.54 p electrons, of which the p orbital along the axis of Vzz holds 0.94 electrons, and the two across it 0.80 each on average. These counts move charge from anions to cations, so they compare only between sites with like neighbours, and to about 0.03 electron. In our tests an imbalance of under 0.2 electron followed the gradient poorly. In a few test crystals an s electron was worth about +3.6 mm/s of shift, and a p electron −0.4."]}, "run_times": {"this_property": ["r²SCAN single point with electric field gradients, 2 runs (6 atoms): 11 s (1,080 k-points) and 18 s (2,160 k-points) on 16 vCPUs (AMD EPYC).", "r²SCAN single point (6 atoms, 540 k-points): 22 s on 4 vCPUs (AMD EPYC).", "Together these used 9.2 vCPU-minutes."]}}